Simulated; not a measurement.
{"formula": "Cu2ZnSiS4", "space_group": "Pmn2_1", "property": "self-trapping of a carrier as a small polaron", "of": {"carrier": "hole"}, "method": {"name": "r²SCAN supercell at one k-point, searched from several distortions in PBEsol, with the carrier's self-interaction avoided by taking its energy from an orbital of the distorted, neutral cell and its forces from a run with a twentieth of it", "program": "VASP 6.6.1, with our DFT code for the permittivities", "known_error": "In 34 cases in oxides and halides, of which only three were free holes, it agreed with measurement on whether a carrier traps itself."}, "notes": ["A starting distortion around a single atom was calculated for Cu and S, and for no other element.", "Only a few of the crystal's bonds and sites were distorted, so a trap elsewhere isn't ruled out.", "The remaining notes are on the crystal's structure and ground state.", "r²SCAN puts Cu's and Ag's filled d levels too high, so such a compound's gap is typically 0.6 to 1.1 eV too narrow, and can close."], "caution": "Some of these results are doubtful; see the notes after them.", "structure": {"cell": {"a": 7.311, "b": 6.41, "c": 6.116}, "sites": [["Cu", "4b", 0.248, 0.1717, 0], ["Zn", "2a", 0, 0.3483, 0.4908], ["Si", "2a", 0, 0.6702, 0.9897], ["S", "2a", 0, 0.3553, 0.8738], ["S", "2a", 0, 0.6804, 0.3405], ["S", "4b", 0.2371, 0.8341, 0.8712]], "relaxed_in": "r²SCAN", "starting_structure": "a measured one from the Crystallography Open Database"}, "values": {"trapping_energy_eV": 0.0}, "ground_state": {"method": "r²SCAN", "program": "our DFT code", "energy_above_hull_meV_per_atom": 0, "magnetic_order": "none"}, "notes_on_the_results": {"notes": ["The supercell has 64 atoms, and its images lie 11.5 Å apart. In that cell, at one mean-value k-point, away from Γ, VASP relaxed seven starting distortions with PBEsol, in which none bound the hole, and then the likeliest of them with r²SCAN. In r²SCAN, at that k-point, the undistorted cell's highest filled orbital is 67% on Cu and 32% on S, counting only what lies within spheres about the atoms.", "No self-trapped hole was found. From the likeliest starting structure it spread too far to count as localised in both functionals, even when the forces that it exerts on the atoms were artificially increased. So the trapping energy is given as 0. A large polaron, wider than the cell, isn't ruled out.", "Another form of this crystal is 2 meV per atom lower, so this one may be unstable to a distortion that this supercell can't hold."]}, "run_times": {"this_property": ["Our DFT code, r²SCAN single point (16 atoms, 36 k-points): 14 s on 4 vCPUs (AMD EPYC).", "Our DFT code, r²SCAN DFPT Γ-point phonons, permittivity and Born charges with their ground state (16 atoms, 54 k-points, 54-point k-mesh for the density and further k-points of its own for the field's response): 68 s on 16 vCPUs (AMD EPYC)."]}}